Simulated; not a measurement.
{"formula": "Ba2SrWO6", "space_group": "R-3", "property": "point defect", "of": {"defect": "W vacancy"}, "method": {"name": "r²SCAN supercell at one k-point, searched from several starting structures in PBEsol, corrected for its size, and set against HSE06's band edges", "program": "VASP 6.6.1, with our DFT code for the band edges and the permittivity, and pydefect 0.10.1 for the correction"}, "notes": ["Charges from +4 to −6 were calculated, in a supercell of 60 atoms whose images lie 10.4 Å apart. There, at one mean-value k-point, away from Γ, VASP relaxed 31 defect structures with PBEsol, and then, with r²SCAN, the best at each charge that the defect held. A relaxation stops, often at its first step in the second functional, once it is predicted to gain under 4 meV more in the first or 8 meV in the second, and that gain is counted. One that runs out of steps may have up to 50 meV left. The size correction (after Kumagai and Oba) uses a static permittivity of 21 to 43 by axis.", "The band edges are HSE06's, by our DFT code, 4.4 eV apart. Aligned by the mean electrostatic potential, HSE06's valence-band top lies 0.72 eV below r²SCAN's, and its conduction-band bottom 0.36 eV above r²SCAN's, whose gap is 3.36 eV with the supercell's settings. These values leave out spin–orbit coupling, which narrows the ground state's gap by 0.02 eV. Unless it is said below, a deep level stays put while those edges move, so its depth changes by that edge's shift.", "Only the nearest neighbours are listed, so longer bonds may be left out.", "The remaining notes are on the crystal's structure and ground state.", "In a wide-gap oxide of Ti, V, Nb, Ta, Mo or W, the gap in r²SCAN is typically 0 to 15% below the measured edge of absorption, by our tests."], "caution": "Some of these results are doubtful; see the notes after them.", "structure": {"cell": {"a": 6.125, "c": 14.634}, "sites": [["Ba", "6c", 0, 0, 0.2525], ["Sr", "3a", 0, 0, 0], ["W", "3b", 0, 0, 0.5], ["O", "18f", 0.0444, 0.4612, 0.2426]], "relaxed_in": "r²SCAN", "starting_structure": "a calculated one from the Materials Project"}, "values": {"stable_charges": null, "transition_levels": null}, "ground_state": {"method": "r²SCAN", "program": "our DFT code", "energy_above_hull_meV_per_atom": 0, "magnetic_order": "none"}, "notes_on_the_results": {"notes": ["The defect's levels aren't settled, since at a charge of −4 and −6 the whole cell rearranged. Started from the same rearrangement, the perfect supercell gains nothing that matters in PBEsol, so the rearrangement is the defect's own, and reaches too far for this cell.", "The study goes on without counting those runs of the defect, so none of the numbers below is settled. That leaves no calculated state at a charge of −4 and −6, though one there may be stable. It may lie far lower, so any formation energy below may be far too high, and any charge beyond those that were calculated is a guess. As the Fermi level rises through the gap, the defect's charge goes from +4 to +3, then +1, then 0, then −2. (+4/+3) lies 0.09 eV above the valence-band top and 4.35 eV below the conduction-band bottom. (+3/+1) lies 1.53 eV above the valence-band top and 2.90 eV below the conduction-band bottom. It takes more than one electron at once (negative U), and there the charge +2 lies 0.11 eV higher. (+1/0) lies 2.34 eV above the valence-band top and 2.09 eV below the conduction-band bottom. (0/−2) lies 2.38 eV above the valence-band top and 2.05 eV below the conduction-band bottom. It takes more than one electron at once (negative U), and there the charge −1 lies 0.16 eV higher.", "At a charge of −2, one O atom nearby moves 1.5 Å, and then has 2 O at 1.47 Å. At a charge of 0, one O atom nearby moves 2.8 Å, into the empty site, and then has 2 O at 1.47 to 1.50 Å, and 5 atoms have between them formed 3 O–O bonds of 1.47 to 1.50 Å. At a charge of +1, with one unpaired electron and 85% of the atoms' spin on two O, one O atom nearby moves 2.0 Å, into the empty site, and then has 2 O at 1.42 Å, while one other O atom moves 1.1 Å, and 5 atoms have between them formed 3 O–O bonds of 1.41 to 1.48 Å. At a charge of +3, with one unpaired electron and 91% of the atoms' spin on two O, one O atom nearby moves 2.1 Å, into the empty site, and then has 2 O at 1.44 to 1.56 Å, while one other O atom moves 1.4 Å, and 6 atoms have between them formed 4 O–O bonds of 1.33 to 1.56 Å. At a charge of +4, one O atom nearby moves 1.9 Å, into the empty site, and then has 1 O at 1.33 Å, while 2 other O atoms move 1.3 Å, and 6 atoms have between them formed 3 O–O bonds of 1.33 to 1.36 Å.", "Formation energy, not settled: 5.88 eV with the Fermi level in mid-gap (0.51 eV at the valence-band top and 1.90 eV at the conduction-band bottom), under the conditions of growth that favour the defect most, with a chemical potential, counted from the element at 0 K, of −9.65 eV for W, in equilibrium with O₂ gas at 1000 K and 1 bar, solid BaO from the Materials Project and solid SrO from the Materials Project. Under the conditions that favour it least, it costs 9.65 eV more.", "At a charge of −2 the defect can capture a hole from the valence-band top, which frees 2.23 eV. Its luminescence isn't settled, since its levels aren't, so these numbers are only for information. The atoms then move, by 5.8 amu^½ Å in mass-weighted distance, and give 0.88 eV to phonons, so the emission peaks at 1.35 eV. Of that relaxation, 0.38 eV is the correction for the cell's size, mostly for the ions' polarisation beyond it. The motion and its forces are only those within the cell. By the forces that set off that motion, the phonons' mean energy is 33 meV, and so the Huang–Rhys factor is 27. That makes the band 0.40 eV wide at half its height in the cold, and 0.54 eV at 300 K. The two states' parabolas cross 0.51 eV up, which is the classical barrier to capture without light. Any error in HSE06's gap passes into these energies. This capture is at the level (−1/−2), 2.23 eV above the valence-band top and 2.21 eV below the conduction-band bottom. That isn't among the levels above, since the state at a charge of −1 misses being stable by 0.16 eV where it comes nearest. In that state, with one unpaired electron and 69% of the atoms' spin on one O, one O atom nearby moves 1.5 Å, and then has 2 O at 1.47 Å.", "At a charge of 0, −4 and −6 at least one starting structure didn't settle, or rearranged the whole cell, and is left out. At a charge of −4 or above, the vacancy's holes can bond the anions around it in many ways. So further starting structures brought those anions together, or moved one towards the empty site. The most promising new structures, if any, were also relaxed in r²SCAN, and count where it finds them clearly lower. A still lower one isn't ruled out. That near the valence-band top, and at so high a charge, (+4/+3) may not lie in the gap at all, given the error of the correction for the cell's size.", "These further numbers aren't settled. States at a charge of −4 and −6 aren't counted, since the whole cell rearranged. If they are counted, then by r²SCAN's own states, at +4, +3, +2, +1, 0, −1, −2, −4 and −6, (+1/−4) lies 2.19 eV below the conduction-band bottom, and (−4/−6) lies 1.39 eV below the conduction-band bottom.", "Another form of this crystal is 1 meV per atom lower, so this one may be unstable to a distortion that this supercell can't hold."], "on_the_method": {"known_error": "This sort of defect wasn't checked systematically, but donors' levels deeper than 0.1 eV were 0.4 eV from measured ones on average, and anion vacancies' 0.6 eV; formation energies were 0.5 eV off for Schottky and Frenkel pairs, nearly all in halides, and a like calculation of neutral oxygen vacancies was 0.8 eV off."}}, "run_times": {"this_property": ["Our DFT code, r²SCAN single point (10 atoms, 4×4×4 k-mesh): 7 s on 4 vCPUs (AMD EPYC).", "Our DFT code, HSE06 single point with band energies (10 atoms, 3×3×3 k-mesh, bands at 2 k-points): 21 s on 16 vCPUs (AMD EPYC).", "Our DFT code, r²SCAN single point with band energies (10 atoms, 5×5×5 k-mesh, bands at 4 k-points): 6 s on 4 vCPUs (AMD EPYC).", "Our DFT code, r²SCAN DFPT Γ-point phonons, permittivity and Born charges with their ground state (10 atoms, 4×4×4 k-mesh, further k-points of its own for the field's response): 17 s on 16 vCPUs (AMD EPYC).", "pydefect, finite-size charge corrections, 36 runs: 2 to 4 s each on 4 vCPUs, summing to 98 s.", "Its runs, timed or not, include those on the perfect crystal, and any on an element, but not those behind its hull of competing phases."]}}